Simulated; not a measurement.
{"series": "interstitial O beside site 227 in a stack of monoclinic HfO₂(001) on amorphous SiO₂, and in stacks of the same bonding, by the share of Zr among Hf and Zr", "what_changes": "the share of Zr among Hf and Zr", "about": "These values are gathered from the members' own records, and the series may have further members that aren't given here. A pair of members is compared in the methods that have both. The methods disagree on it if two put it in opposite orders, each by more than any stated margin, and it's otherwise too close to tell if one is within that margin. Signs are counted likewise. A percentage is null where the mean size is within the margin. Agreement between methods doesn't show that they're right.", "quantities": [{"quantity": "the formation energy of charge +1, in eV, with atoms exchanged with their elements and the Fermi level at the valence edge that each member names", "methods_and_checks": ["Plane-wave PAW DFT, with waves that fade out about a cutoff of 510 eV and end at 561, the one k-point (¼, ¼, ¼) and 0.01 eV of Gaussian smearing. The meta-GGA r²SCAN and the screened hybrid HSE06 each relaxed all the atoms, at a fixed lattice. Each cell is a periodic stack of 200 to 350 atoms or so, and a charge's images are corrected for in a model of layered dielectrics. Each charge has the lowest form that a search found near that site with the charge kept at the defect. Where a level lies outside the stack's gap, one of its charges is only metastable, and may lie several eV over a form that gives its carrier to the bands. A layer's band edges are calculated apart, in the same functional on a k-mesh, and lined up by the potential at its inner atoms. They are the bulk material's, and lack a thin layer's confinement, though a monolayer's are those of the lone sheet. A crystal's have r²SCAN's shift from spin–orbit coupling, which nothing else has, and a glass's lie in the tails of its bands. Against 10 measured levels of dangling bonds at Si and SiC under SiO₂, HSE06 was 0.58 eV off on average (28% of the gap). That failed our check, as it did no better between like cases than predicting no change. On Si its +1/0 levels were on average 0.31 eV too low (28%), and its 0/−1 levels 0.13 eV too high (12%). On SiC those of a C adatom over a second-layer C, which may not be the measured centre, were 2.01 eV too high (62%). Against 46 measured levels of main-group defects in bulk crystals, placed in the middle of such stacks' channels, HSE06 gave a value for 43, and was 0.13 eV off on average (7% of the gap). That missed our marks, but beat predicting no change between like cases. Against 24 measured levels of transition metals placed likewise, HSE06 was 0.18 eV off on average (13% of the gap). That passed our check. Against 9 measured levels in insulators, which are less surely assigned, HSE06 gave a value for 7, and was 0.54 eV off on average (8% of the insulator's calculated gap), mostly too low. That missed our marks, but beat predicting no change between like cases. Against 36 measured valence offsets at insulators, HSE06 was 0.73 eV off on average (36% of their size), mostly too low. That missed our marks, but beat predicting no change between like cases. HSE06's isotropic hyperfine couplings were a median of 22% from 9 measured ones. That missed our marks, but beat predicting no change between like cases."], "members": [{"member": "0%: interstitial O, 1.2 Å into the amorphous SiO₂ from interface 1, monoclinic HfO₂(001) under amorphous SiO₂ (started beside O227), from the valence edge of monoclinic HfO₂", "note": "In HSE06 these atoms have left their sites in the clean stack, by up to 2.3 Å: in charge +2, O266; in charge 0, O138 and O227; in charge −2, O227. The energies and levels of such a charge include that rearrangement. In charge +2 the atoms ended in different forms in HSE06 and r²SCAN, so part of their difference is one of structure. In HSE06's charge −2 the stack has rebonded well beyond the defect, and an atom over 5 Å away has moved by over 1 Å. Its energy and levels include that rearrangement. In HSE06's charge 0 and −2 the added atom has displaced one of the stack's own, which leaves O227 as the interstitial. In HSE06's charge +2 the added atom has pushed one of the stack's own over 2 Å away. The place given is the added atom's, and the trap may lie several Å from it. A cell of twice the area moves HSE06's energy of charge 0 by +0.20 eV and −2 by +0.25 eV, so the values aren't converged to better than that.", "HISS": -1.0}, {"member": "100%: interstitial O, 2.4 Å into the monoclinic ZrO₂ from interface 1, monoclinic ZrO₂(001) under amorphous SiO₂ (started beside O227), from the valence edge of monoclinic ZrO₂", "note": "In HSE06 these atoms have left their sites in the clean stack, by up to 2.3 Å: in charge +2, O249. The energies and levels of such a charge include that rearrangement. In HSE06's charge +1, 0, −1 and −2 the added atom has displaced one of the stack's own, which leaves O227 as the interstitial. In HSE06's charge +2 the added atom has pushed one of the stack's own over 2 Å away. The place given is the added atom's, and the trap may lie several Å from it. A cell of twice the area moves HSE06's energy of charge +2 by +0.19 eV, so the values aren't converged to better than that.", "HSE06": -0.14, "HISS": -0.78, "r²SCAN": 0.31}]}, {"quantity": "the formation energy of charge −2, in eV, with atoms exchanged with their elements and the Fermi level at the valence edge that each member names", "methods_and_checks": ["Plane-wave PAW DFT, with waves that fade out about a cutoff of 510 eV and end at 561, the one k-point (¼, ¼, ¼) and 0.01 eV of Gaussian smearing. The meta-GGA r²SCAN and the screened hybrid HSE06 each relaxed all the atoms, at a fixed lattice. Each cell is a periodic stack of 200 to 350 atoms or so, and a charge's images are corrected for in a model of layered dielectrics. Each charge has the lowest form that a search found near that site with the charge kept at the defect. Where a level lies outside the stack's gap, one of its charges is only metastable, and may lie several eV over a form that gives its carrier to the bands. A layer's band edges are calculated apart, in the same functional on a k-mesh, and lined up by the potential at its inner atoms. They are the bulk material's, and lack a thin layer's confinement, though a monolayer's are those of the lone sheet. A crystal's have r²SCAN's shift from spin–orbit coupling, which nothing else has, and a glass's lie in the tails of its bands. Against 10 measured levels of dangling bonds at Si and SiC under SiO₂, HSE06 was 0.58 eV off on average (28% of the gap). That failed our check, as it did no better between like cases than predicting no change. On Si its +1/0 levels were on average 0.31 eV too low (28%), and its 0/−1 levels 0.13 eV too high (12%). On SiC those of a C adatom over a second-layer C, which may not be the measured centre, were 2.01 eV too high (62%). Against 46 measured levels of main-group defects in bulk crystals, placed in the middle of such stacks' channels, HSE06 gave a value for 43, and was 0.13 eV off on average (7% of the gap). That missed our marks, but beat predicting no change between like cases. Against 24 measured levels of transition metals placed likewise, HSE06 was 0.18 eV off on average (13% of the gap). That passed our check. Against 9 measured levels in insulators, which are less surely assigned, HSE06 gave a value for 7, and was 0.54 eV off on average (8% of the insulator's calculated gap), mostly too low. That missed our marks, but beat predicting no change between like cases. Against 36 measured valence offsets at insulators, HSE06 was 0.73 eV off on average (36% of their size), mostly too low. That missed our marks, but beat predicting no change between like cases. HSE06's isotropic hyperfine couplings were a median of 22% from 9 measured ones. That missed our marks, but beat predicting no change between like cases."], "members": [{"member": "0%: interstitial O, 2.0 Å into the monoclinic HfO₂ from interface 1, monoclinic HfO₂(001) under amorphous SiO₂ (started beside O227), from the valence edge of monoclinic HfO₂", "note": "In HSE06 these atoms have left their sites in the clean stack, by up to 2.3 Å: in charge +2, O266; in charge 0, O138 and O227; in charge −2, O227. The energies and levels of such a charge include that rearrangement. In charge +2 the atoms ended in different forms in HSE06 and r²SCAN, so part of their difference is one of structure. In HSE06's charge −2 the stack has rebonded well beyond the defect, and an atom over 5 Å away has moved by over 1 Å. Its energy and levels include that rearrangement. In HSE06's charge 0 and −2 the added atom has displaced one of the stack's own, which leaves O227 as the interstitial. In HSE06's charge +2 the added atom has pushed one of the stack's own over 2 Å away. The place given is the added atom's, and the trap may lie several Å from it. A cell of twice the area moves HSE06's energy of charge 0 by +0.20 eV and −2 by +0.25 eV, so the values aren't converged to better than that.", "HSE06": 5.36, "HISS": 6.39, "r²SCAN": 3.54}, {"member": "100%: interstitial O, 2.1 Å into the monoclinic ZrO₂ from interface 1, monoclinic ZrO₂(001) under amorphous SiO₂ (started beside O227), from the valence edge of monoclinic ZrO₂", "note": "In HSE06 these atoms have left their sites in the clean stack, by up to 2.3 Å: in charge +2, O249. The energies and levels of such a charge include that rearrangement. In HSE06's charge +1, 0, −1 and −2 the added atom has displaced one of the stack's own, which leaves O227 as the interstitial. In HSE06's charge +2 the added atom has pushed one of the stack's own over 2 Å away. The place given is the added atom's, and the trap may lie several Å from it. A cell of twice the area moves HSE06's energy of charge +2 by +0.19 eV, so the values aren't converged to better than that.", "HSE06": 5.43, "HISS": 6.42, "r²SCAN": 3.69}], "agreement": {"margin": 0.05, "all methods": {"on_each_member's_sign": {"agree": 2, "disagree": 0}, "on_each_pair's_order": {"agree": 0, "disagree": 0, "too_close_to_tell": 1}}, "HISS against HSE06": {"on_each_member's_sign": {"agree": 2, "disagree": 0}, "on_each_pair's_order": {"agree": 0, "disagree": 0, "too_close_to_tell": 1}, "mean_difference": 1.01, "mean_absolute_difference_as_percent_of_the_mean_size": 18.7, "mean_absolute_difference_in_changes_between_members_as_percent_of_their_mean_size": 57.1}, "r²SCAN against HSE06": {"on_each_member's_sign": {"agree": 2, "disagree": 0}, "on_each_pair's_order": {"agree": 1, "disagree": 0}, "mean_difference": -1.78, "mean_absolute_difference_as_percent_of_the_mean_size": 33.0, "mean_absolute_difference_in_changes_between_members_as_percent_of_their_mean_size": 114.3}}}, {"quantity": "the formation energy of charge 0, in eV, with atoms exchanged with their elements", "methods_and_checks": ["Plane-wave PAW DFT, with waves that fade out about a cutoff of 510 eV and end at 561, the one k-point (¼, ¼, ¼) and 0.01 eV of Gaussian smearing. The meta-GGA r²SCAN and the screened hybrid HSE06 each relaxed all the atoms, at a fixed lattice. Each cell is a periodic stack of 200 to 350 atoms or so, and a charge's images are corrected for in a model of layered dielectrics. Each charge has the lowest form that a search found near that site with the charge kept at the defect. Where a level lies outside the stack's gap, one of its charges is only metastable, and may lie several eV over a form that gives its carrier to the bands. A layer's band edges are calculated apart, in the same functional on a k-mesh, and lined up by the potential at its inner atoms. They are the bulk material's, and lack a thin layer's confinement, though a monolayer's are those of the lone sheet. A crystal's have r²SCAN's shift from spin–orbit coupling, which nothing else has, and a glass's lie in the tails of its bands. Against 10 measured levels of dangling bonds at Si and SiC under SiO₂, HSE06 was 0.58 eV off on average (28% of the gap). That failed our check, as it did no better between like cases than predicting no change. On Si its +1/0 levels were on average 0.31 eV too low (28%), and its 0/−1 levels 0.13 eV too high (12%). On SiC those of a C adatom over a second-layer C, which may not be the measured centre, were 2.01 eV too high (62%). Against 46 measured levels of main-group defects in bulk crystals, placed in the middle of such stacks' channels, HSE06 gave a value for 43, and was 0.13 eV off on average (7% of the gap). That missed our marks, but beat predicting no change between like cases. Against 24 measured levels of transition metals placed likewise, HSE06 was 0.18 eV off on average (13% of the gap). That passed our check. Against 9 measured levels in insulators, which are less surely assigned, HSE06 gave a value for 7, and was 0.54 eV off on average (8% of the insulator's calculated gap), mostly too low. That missed our marks, but beat predicting no change between like cases. Against 36 measured valence offsets at insulators, HSE06 was 0.73 eV off on average (36% of their size), mostly too low. That missed our marks, but beat predicting no change between like cases. HSE06's isotropic hyperfine couplings were a median of 22% from 9 measured ones. That missed our marks, but beat predicting no change between like cases."], "members": [{"member": "0%: interstitial O, 2.1 Å into the monoclinic HfO₂ from interface 1, monoclinic HfO₂(001) under amorphous SiO₂ (started beside O227), from the valence edge of monoclinic HfO₂", "note": "In HSE06 these atoms have left their sites in the clean stack, by up to 2.3 Å: in charge +2, O266; in charge 0, O138 and O227; in charge −2, O227. The energies and levels of such a charge include that rearrangement. In charge +2 the atoms ended in different forms in HSE06 and r²SCAN, so part of their difference is one of structure. In HSE06's charge −2 the stack has rebonded well beyond the defect, and an atom over 5 Å away has moved by over 1 Å. Its energy and levels include that rearrangement. In HSE06's charge 0 and −2 the added atom has displaced one of the stack's own, which leaves O227 as the interstitial. In HSE06's charge +2 the added atom has pushed one of the stack's own over 2 Å away. The place given is the added atom's, and the trap may lie several Å from it. A cell of twice the area moves HSE06's energy of charge 0 by +0.20 eV and −2 by +0.25 eV, so the values aren't converged to better than that.", "HSE06": 0.66, "HISS": 0.68, "r²SCAN": 0.53}, {"member": "100%: interstitial O, 2.4 Å into the monoclinic ZrO₂ from interface 1, monoclinic ZrO₂(001) under amorphous SiO₂ (started beside O227), from the valence edge of monoclinic ZrO₂", "note": "In HSE06 these atoms have left their sites in the clean stack, by up to 2.3 Å: in charge +2, O249. The energies and levels of such a charge include that rearrangement. In HSE06's charge +1, 0, −1 and −2 the added atom has displaced one of the stack's own, which leaves O227 as the interstitial. In HSE06's charge +2 the added atom has pushed one of the stack's own over 2 Å away. The place given is the added atom's, and the trap may lie several Å from it. A cell of twice the area moves HSE06's energy of charge +2 by +0.19 eV, so the values aren't converged to better than that.", "HSE06": 0.93, "HISS": 0.89, "r²SCAN": 0.75}], "agreement": {"margin": 0.05, "all methods": {"on_each_member's_sign": {"agree": 2, "disagree": 0}, "on_each_pair's_order": {"agree": 1, "disagree": 0}}, "HISS against HSE06": {"on_each_member's_sign": {"agree": 2, "disagree": 0}, "on_each_pair's_order": {"agree": 1, "disagree": 0}, "mean_difference": -0.01, "mean_absolute_difference_as_percent_of_the_mean_size": 3.8, "mean_absolute_difference_in_changes_between_members_as_percent_of_their_mean_size": 22.2}, "r²SCAN against HSE06": {"on_each_member's_sign": {"agree": 2, "disagree": 0}, "on_each_pair's_order": {"agree": 1, "disagree": 0}, "mean_difference": -0.155, "mean_absolute_difference_as_percent_of_the_mean_size": 19.5, "mean_absolute_difference_in_changes_between_members_as_percent_of_their_mean_size": 18.5}}}, {"quantity": "the formation energy of charge −1, in eV, with atoms exchanged with their elements and the Fermi level at the valence edge that each member names", "methods_and_checks": ["Plane-wave PAW DFT, with waves that fade out about a cutoff of 510 eV and end at 561, the one k-point (¼, ¼, ¼) and 0.01 eV of Gaussian smearing. The meta-GGA r²SCAN and the screened hybrid HSE06 each relaxed all the atoms, at a fixed lattice. Each cell is a periodic stack of 200 to 350 atoms or so, and a charge's images are corrected for in a model of layered dielectrics. Each charge has the lowest form that a search found near that site with the charge kept at the defect. Where a level lies outside the stack's gap, one of its charges is only metastable, and may lie several eV over a form that gives its carrier to the bands. A layer's band edges are calculated apart, in the same functional on a k-mesh, and lined up by the potential at its inner atoms. They are the bulk material's, and lack a thin layer's confinement, though a monolayer's are those of the lone sheet. A crystal's have r²SCAN's shift from spin–orbit coupling, which nothing else has, and a glass's lie in the tails of its bands. Against 10 measured levels of dangling bonds at Si and SiC under SiO₂, HSE06 was 0.58 eV off on average (28% of the gap). That failed our check, as it did no better between like cases than predicting no change. On Si its +1/0 levels were on average 0.31 eV too low (28%), and its 0/−1 levels 0.13 eV too high (12%). On SiC those of a C adatom over a second-layer C, which may not be the measured centre, were 2.01 eV too high (62%). Against 46 measured levels of main-group defects in bulk crystals, placed in the middle of such stacks' channels, HSE06 gave a value for 43, and was 0.13 eV off on average (7% of the gap). That missed our marks, but beat predicting no change between like cases. Against 24 measured levels of transition metals placed likewise, HSE06 was 0.18 eV off on average (13% of the gap). That passed our check. Against 9 measured levels in insulators, which are less surely assigned, HSE06 gave a value for 7, and was 0.54 eV off on average (8% of the insulator's calculated gap), mostly too low. That missed our marks, but beat predicting no change between like cases. Against 36 measured valence offsets at insulators, HSE06 was 0.73 eV off on average (36% of their size), mostly too low. That missed our marks, but beat predicting no change between like cases. HSE06's isotropic hyperfine couplings were a median of 22% from 9 measured ones. That missed our marks, but beat predicting no change between like cases."], "members": [{"member": "0%: interstitial O, 2.2 Å into the monoclinic HfO₂ from interface 1, monoclinic HfO₂(001) under amorphous SiO₂ (started beside O227), from the valence edge of monoclinic HfO₂", "note": "In HSE06 these atoms have left their sites in the clean stack, by up to 2.3 Å: in charge +2, O266; in charge 0, O138 and O227; in charge −2, O227. The energies and levels of such a charge include that rearrangement. In charge +2 the atoms ended in different forms in HSE06 and r²SCAN, so part of their difference is one of structure. In HSE06's charge −2 the stack has rebonded well beyond the defect, and an atom over 5 Å away has moved by over 1 Å. Its energy and levels include that rearrangement. In HSE06's charge 0 and −2 the added atom has displaced one of the stack's own, which leaves O227 as the interstitial. In HSE06's charge +2 the added atom has pushed one of the stack's own over 2 Å away. The place given is the added atom's, and the trap may lie several Å from it. A cell of twice the area moves HSE06's energy of charge 0 by +0.20 eV and −2 by +0.25 eV, so the values aren't converged to better than that.", "HSE06": 3.4, "HISS": 3.93, "r²SCAN": 2.26}, {"member": "100%: interstitial O, 2.2 Å into the monoclinic ZrO₂ from interface 1, monoclinic ZrO₂(001) under amorphous SiO₂ (started beside O227), from the valence edge of monoclinic ZrO₂", "note": "In HSE06 these atoms have left their sites in the clean stack, by up to 2.3 Å: in charge +2, O249. The energies and levels of such a charge include that rearrangement. In HSE06's charge +1, 0, −1 and −2 the added atom has displaced one of the stack's own, which leaves O227 as the interstitial. In HSE06's charge +2 the added atom has pushed one of the stack's own over 2 Å away. The place given is the added atom's, and the trap may lie several Å from it. A cell of twice the area moves HSE06's energy of charge +2 by +0.19 eV, so the values aren't converged to better than that.", "HSE06": 3.42, "HISS": 3.94, "r²SCAN": 2.35}], "agreement": {"margin": 0.05, "all methods": {"on_each_member's_sign": {"agree": 2, "disagree": 0}, "on_each_pair's_order": {"agree": 0, "disagree": 0, "too_close_to_tell": 1}}, "HISS against HSE06": {"on_each_member's_sign": {"agree": 2, "disagree": 0}, "on_each_pair's_order": {"agree": 0, "disagree": 0, "too_close_to_tell": 1}, "mean_difference": 0.525, "mean_absolute_difference_as_percent_of_the_mean_size": 15.4, "mean_absolute_difference_in_changes_between_members_as_percent_of_their_mean_size": null}, "r²SCAN against HSE06": {"on_each_member's_sign": {"agree": 2, "disagree": 0}, "on_each_pair's_order": {"agree": 0, "disagree": 0, "too_close_to_tell": 1}, "mean_difference": -1.1, "mean_absolute_difference_as_percent_of_the_mean_size": 32.4, "mean_absolute_difference_in_changes_between_members_as_percent_of_their_mean_size": null}}}, {"quantity": "the formation energy of charge +2, in eV, with atoms exchanged with their elements and the Fermi level at the valence edge that each member names", "methods_and_checks": ["Plane-wave PAW DFT, with waves that fade out about a cutoff of 510 eV and end at 561, the one k-point (¼, ¼, ¼) and 0.01 eV of Gaussian smearing. The meta-GGA r²SCAN and the screened hybrid HSE06 each relaxed all the atoms, at a fixed lattice. Each cell is a periodic stack of 200 to 350 atoms or so, and a charge's images are corrected for in a model of layered dielectrics. Each charge has the lowest form that a search found near that site with the charge kept at the defect. Where a level lies outside the stack's gap, one of its charges is only metastable, and may lie several eV over a form that gives its carrier to the bands. A layer's band edges are calculated apart, in the same functional on a k-mesh, and lined up by the potential at its inner atoms. They are the bulk material's, and lack a thin layer's confinement, though a monolayer's are those of the lone sheet. A crystal's have r²SCAN's shift from spin–orbit coupling, which nothing else has, and a glass's lie in the tails of its bands. Against 10 measured levels of dangling bonds at Si and SiC under SiO₂, HSE06 was 0.58 eV off on average (28% of the gap). That failed our check, as it did no better between like cases than predicting no change. On Si its +1/0 levels were on average 0.31 eV too low (28%), and its 0/−1 levels 0.13 eV too high (12%). On SiC those of a C adatom over a second-layer C, which may not be the measured centre, were 2.01 eV too high (62%). Against 46 measured levels of main-group defects in bulk crystals, placed in the middle of such stacks' channels, HSE06 gave a value for 43, and was 0.13 eV off on average (7% of the gap). That missed our marks, but beat predicting no change between like cases. Against 24 measured levels of transition metals placed likewise, HSE06 was 0.18 eV off on average (13% of the gap). That passed our check. Against 9 measured levels in insulators, which are less surely assigned, HSE06 gave a value for 7, and was 0.54 eV off on average (8% of the insulator's calculated gap), mostly too low. That missed our marks, but beat predicting no change between like cases. Against 36 measured valence offsets at insulators, HSE06 was 0.73 eV off on average (36% of their size), mostly too low. That missed our marks, but beat predicting no change between like cases. HSE06's isotropic hyperfine couplings were a median of 22% from 9 measured ones. That missed our marks, but beat predicting no change between like cases."], "members": [{"member": "0%: interstitial O, 3.1 Å into the amorphous SiO₂ from interface 1, monoclinic HfO₂(001) under amorphous SiO₂ (started beside O227), from the valence edge of monoclinic HfO₂", "note": "In HSE06 these atoms have left their sites in the clean stack, by up to 2.3 Å: in charge +2, O266; in charge 0, O138 and O227; in charge −2, O227. The energies and levels of such a charge include that rearrangement. In charge +2 the atoms ended in different forms in HSE06 and r²SCAN, so part of their difference is one of structure. In HSE06's charge −2 the stack has rebonded well beyond the defect, and an atom over 5 Å away has moved by over 1 Å. Its energy and levels include that rearrangement. In HSE06's charge 0 and −2 the added atom has displaced one of the stack's own, which leaves O227 as the interstitial. In HSE06's charge +2 the added atom has pushed one of the stack's own over 2 Å away. The place given is the added atom's, and the trap may lie several Å from it. A cell of twice the area moves HSE06's energy of charge 0 by +0.20 eV and −2 by +0.25 eV, so the values aren't converged to better than that.", "HSE06": -3.04, "HISS": -3.99, "r²SCAN": -1.32}, {"member": "100%: interstitial O, 3.1 Å into the amorphous SiO₂ from interface 1, monoclinic ZrO₂(001) under amorphous SiO₂ (started beside O227), from the valence edge of monoclinic ZrO₂", "note": "In HSE06 these atoms have left their sites in the clean stack, by up to 2.3 Å: in charge +2, O249. The energies and levels of such a charge include that rearrangement. In HSE06's charge +1, 0, −1 and −2 the added atom has displaced one of the stack's own, which leaves O227 as the interstitial. In HSE06's charge +2 the added atom has pushed one of the stack's own over 2 Å away. The place given is the added atom's, and the trap may lie several Å from it. A cell of twice the area moves HSE06's energy of charge +2 by +0.19 eV, so the values aren't converged to better than that.", "HSE06": -3.49, "HISS": -4.54, "r²SCAN": -2.0}], "agreement": {"margin": 0.05, "all methods": {"on_each_member's_sign": {"agree": 2, "disagree": 0}, "on_each_pair's_order": {"agree": 1, "disagree": 0}}, "HISS against HSE06": {"on_each_member's_sign": {"agree": 2, "disagree": 0}, "on_each_pair's_order": {"agree": 1, "disagree": 0}, "mean_difference": -1.0, "mean_absolute_difference_as_percent_of_the_mean_size": 30.6, "mean_absolute_difference_in_changes_between_members_as_percent_of_their_mean_size": 22.2}, "r²SCAN against HSE06": {"on_each_member's_sign": {"agree": 2, "disagree": 0}, "on_each_pair's_order": {"agree": 1, "disagree": 0}, "mean_difference": 1.6, "mean_absolute_difference_as_percent_of_the_mean_size": 49.2, "mean_absolute_difference_in_changes_between_members_as_percent_of_their_mean_size": 51.1}}}, {"quantity": "the level +1/0, in eV over the valence edge that each member names", "methods_and_checks": ["Plane-wave PAW DFT, with waves that fade out about a cutoff of 510 eV and end at 561, the one k-point (¼, ¼, ¼) and 0.01 eV of Gaussian smearing. The meta-GGA r²SCAN and the screened hybrid HSE06 each relaxed all the atoms, at a fixed lattice. Each cell is a periodic stack of 200 to 350 atoms or so, and a charge's images are corrected for in a model of layered dielectrics. Each charge has the lowest form that a search found near that site with the charge kept at the defect. Where a level lies outside the stack's gap, one of its charges is only metastable, and may lie several eV over a form that gives its carrier to the bands. A layer's band edges are calculated apart, in the same functional on a k-mesh, and lined up by the potential at its inner atoms. They are the bulk material's, and lack a thin layer's confinement, though a monolayer's are those of the lone sheet. A crystal's have r²SCAN's shift from spin–orbit coupling, which nothing else has, and a glass's lie in the tails of its bands. Against 10 measured levels of dangling bonds at Si and SiC under SiO₂, HSE06 was 0.58 eV off on average (28% of the gap). That failed our check, as it did no better between like cases than predicting no change. On Si its +1/0 levels were on average 0.31 eV too low (28%), and its 0/−1 levels 0.13 eV too high (12%). On SiC those of a C adatom over a second-layer C, which may not be the measured centre, were 2.01 eV too high (62%). Against 46 measured levels of main-group defects in bulk crystals, placed in the middle of such stacks' channels, HSE06 gave a value for 43, and was 0.13 eV off on average (7% of the gap). That missed our marks, but beat predicting no change between like cases. Against 24 measured levels of transition metals placed likewise, HSE06 was 0.18 eV off on average (13% of the gap). That passed our check. Against 9 measured levels in insulators, which are less surely assigned, HSE06 gave a value for 7, and was 0.54 eV off on average (8% of the insulator's calculated gap), mostly too low. That missed our marks, but beat predicting no change between like cases. Against 36 measured valence offsets at insulators, HSE06 was 0.73 eV off on average (36% of their size), mostly too low. That missed our marks, but beat predicting no change between like cases. HSE06's isotropic hyperfine couplings were a median of 22% from 9 measured ones. That missed our marks, but beat predicting no change between like cases."], "members": [{"member": "0%: interstitial O, in charge +1, 1.2 Å into the amorphous SiO₂ from interface 1, monoclinic HfO₂(001) under amorphous SiO₂; in charge 0, 2.1 Å into the monoclinic HfO₂ from interface 1, monoclinic HfO₂(001) under amorphous SiO₂ (started beside O227), from the valence edge of monoclinic HfO₂", "note": "In HSE06 these two charges are never the lowest together. In HSE06 these atoms have left their sites in the clean stack, by up to 2.3 Å: in charge +2, O266; in charge 0, O138 and O227; in charge −2, O227. The energies and levels of such a charge include that rearrangement. In charge +2 the atoms ended in different forms in HSE06 and r²SCAN, so part of their difference is one of structure. In HSE06's charge −2 the stack has rebonded well beyond the defect, and an atom over 5 Å away has moved by over 1 Å. Its energy and levels include that rearrangement. In HSE06's charge 0 and −2 the added atom has displaced one of the stack's own, which leaves O227 as the interstitial. In HSE06's charge +2 the added atom has pushed one of the stack's own over 2 Å away. The place given is the added atom's, and the trap may lie several Å from it. A cell of twice the area moves HSE06's energy of charge 0 by +0.20 eV and −2 by +0.25 eV, so the values aren't converged to better than that.", "HSE06": 1.19, "HISS": 1.68, "TASK": 0.39, "r²SCAN": 0.34}, {"member": "100%: interstitial O, in charge +1, 2.4 Å into the monoclinic ZrO₂ from interface 1, monoclinic ZrO₂(001) under amorphous SiO₂; in charge 0, 2.4 Å into the monoclinic ZrO₂ from interface 1, monoclinic ZrO₂(001) under amorphous SiO₂ (started beside O227), from the valence edge of monoclinic ZrO₂", "note": "In HSE06 these two charges are never the lowest together. In HSE06 these atoms have left their sites in the clean stack, by up to 2.3 Å: in charge +2, O249. The energies and levels of such a charge include that rearrangement. In HSE06's charge +1, 0, −1 and −2 the added atom has displaced one of the stack's own, which leaves O227 as the interstitial. In HSE06's charge +2 the added atom has pushed one of the stack's own over 2 Å away. The place given is the added atom's, and the trap may lie several Å from it. A cell of twice the area moves HSE06's energy of charge +2 by +0.19 eV, so the values aren't converged to better than that.", "HSE06": 1.07, "HISS": 1.66, "TASK": 0.39, "r²SCAN": 0.45}], "agreement": {"margin": 0.05, "HISS against HSE06": {"on_each_member's_sign": {"agree": 2, "disagree": 0}, "on_each_pair's_order": {"agree": 0, "disagree": 0, "too_close_to_tell": 1}, "mean_difference": 0.54, "mean_absolute_difference_as_percent_of_the_mean_size": 47.8, "mean_absolute_difference_in_changes_between_members_as_percent_of_their_mean_size": 83.3}, "TASK against HSE06": {"on_each_member's_sign": {"agree": 2, "disagree": 0}, "on_each_pair's_order": {"agree": 0, "disagree": 0, "too_close_to_tell": 1}, "mean_difference": -0.74, "mean_absolute_difference_as_percent_of_the_mean_size": 65.5, "mean_absolute_difference_in_changes_between_members_as_percent_of_their_mean_size": 100.0}, "r²SCAN against HSE06": {"on_each_member's_sign": {"agree": 2, "disagree": 0}, "on_each_pair's_order": {"agree": 0, "disagree": 1}, "mean_difference": -0.735, "mean_absolute_difference_as_percent_of_the_mean_size": 65.0, "mean_absolute_difference_in_changes_between_members_as_percent_of_their_mean_size": 191.7}}}, {"quantity": "the level +2/+1, in eV over the valence edge that each member names", "methods_and_checks": ["Plane-wave PAW DFT, with waves that fade out about a cutoff of 510 eV and end at 561, the one k-point (¼, ¼, ¼) and 0.01 eV of Gaussian smearing. The meta-GGA r²SCAN and the screened hybrid HSE06 each relaxed all the atoms, at a fixed lattice. Each cell is a periodic stack of 200 to 350 atoms or so, and a charge's images are corrected for in a model of layered dielectrics. Each charge has the lowest form that a search found near that site with the charge kept at the defect. Where a level lies outside the stack's gap, one of its charges is only metastable, and may lie several eV over a form that gives its carrier to the bands. A layer's band edges are calculated apart, in the same functional on a k-mesh, and lined up by the potential at its inner atoms. They are the bulk material's, and lack a thin layer's confinement, though a monolayer's are those of the lone sheet. A crystal's have r²SCAN's shift from spin–orbit coupling, which nothing else has, and a glass's lie in the tails of its bands. Against 10 measured levels of dangling bonds at Si and SiC under SiO₂, HSE06 was 0.58 eV off on average (28% of the gap). That failed our check, as it did no better between like cases than predicting no change. On Si its +1/0 levels were on average 0.31 eV too low (28%), and its 0/−1 levels 0.13 eV too high (12%). On SiC those of a C adatom over a second-layer C, which may not be the measured centre, were 2.01 eV too high (62%). Against 46 measured levels of main-group defects in bulk crystals, placed in the middle of such stacks' channels, HSE06 gave a value for 43, and was 0.13 eV off on average (7% of the gap). That missed our marks, but beat predicting no change between like cases. Against 24 measured levels of transition metals placed likewise, HSE06 was 0.18 eV off on average (13% of the gap). That passed our check. Against 9 measured levels in insulators, which are less surely assigned, HSE06 gave a value for 7, and was 0.54 eV off on average (8% of the insulator's calculated gap), mostly too low. That missed our marks, but beat predicting no change between like cases. Against 36 measured valence offsets at insulators, HSE06 was 0.73 eV off on average (36% of their size), mostly too low. That missed our marks, but beat predicting no change between like cases. HSE06's isotropic hyperfine couplings were a median of 22% from 9 measured ones. That missed our marks, but beat predicting no change between like cases."], "members": [{"member": "0%: interstitial O, in charge +2, 3.1 Å into the amorphous SiO₂ from interface 1, monoclinic HfO₂(001) under amorphous SiO₂; in charge +1, 1.2 Å into the amorphous SiO₂ from interface 1, monoclinic HfO₂(001) under amorphous SiO₂ (started beside O227), from the valence edge of monoclinic HfO₂", "note": "In HSE06 these two charges are never the lowest together. In HSE06 these atoms have left their sites in the clean stack, by up to 2.3 Å: in charge +2, O266; in charge 0, O138 and O227; in charge −2, O227. The energies and levels of such a charge include that rearrangement. In charge +2 the atoms ended in different forms in HSE06 and r²SCAN, so part of their difference is one of structure. In HSE06's charge −2 the stack has rebonded well beyond the defect, and an atom over 5 Å away has moved by over 1 Å. Its energy and levels include that rearrangement. In HSE06's charge 0 and −2 the added atom has displaced one of the stack's own, which leaves O227 as the interstitial. In HSE06's charge +2 the added atom has pushed one of the stack's own over 2 Å away. The place given is the added atom's, and the trap may lie several Å from it. A cell of twice the area moves HSE06's energy of charge 0 by +0.20 eV and −2 by +0.25 eV, so the values aren't converged to better than that.", "HSE06": 2.52, "HISS": 2.99, "TASK": 3.0, "r²SCAN": 1.51}, {"member": "100%: interstitial O, in charge +2, 3.1 Å into the amorphous SiO₂ from interface 1, monoclinic ZrO₂(001) under amorphous SiO₂; in charge +1, 2.4 Å into the monoclinic ZrO₂ from interface 1, monoclinic ZrO₂(001) under amorphous SiO₂ (started beside O227), from the valence edge of monoclinic ZrO₂", "note": "In HSE06 these two charges are never the lowest together. In HSE06 these atoms have left their sites in the clean stack, by up to 2.3 Å: in charge +2, O249. The energies and levels of such a charge include that rearrangement. In HSE06's charge +1, 0, −1 and −2 the added atom has displaced one of the stack's own, which leaves O227 as the interstitial. In HSE06's charge +2 the added atom has pushed one of the stack's own over 2 Å away. The place given is the added atom's, and the trap may lie several Å from it. A cell of twice the area moves HSE06's energy of charge +2 by +0.19 eV, so the values aren't converged to better than that.", "HSE06": 3.36, "HISS": 3.77, "TASK": 4.19, "r²SCAN": 2.3}], "agreement": {"margin": 0.05, "HISS against HSE06": {"on_each_member's_sign": {"agree": 2, "disagree": 0}, "on_each_pair's_order": {"agree": 1, "disagree": 0}, "mean_difference": 0.44, "mean_absolute_difference_as_percent_of_the_mean_size": 15.0, "mean_absolute_difference_in_changes_between_members_as_percent_of_their_mean_size": 7.1}, "TASK against HSE06": {"on_each_member's_sign": {"agree": 2, "disagree": 0}, "on_each_pair's_order": {"agree": 1, "disagree": 0}, "mean_difference": 0.655, "mean_absolute_difference_as_percent_of_the_mean_size": 22.3, "mean_absolute_difference_in_changes_between_members_as_percent_of_their_mean_size": 41.7}, "r²SCAN against HSE06": {"on_each_member's_sign": {"agree": 2, "disagree": 0}, "on_each_pair's_order": {"agree": 1, "disagree": 0}, "mean_difference": -1.04, "mean_absolute_difference_as_percent_of_the_mean_size": 35.2, "mean_absolute_difference_in_changes_between_members_as_percent_of_their_mean_size": 6.0}}}, {"quantity": "the level +2/0, in eV over the valence edge that each member names", "methods_and_checks": ["Plane-wave PAW DFT, with waves that fade out about a cutoff of 510 eV and end at 561, the one k-point (¼, ¼, ¼) and 0.01 eV of Gaussian smearing. The meta-GGA r²SCAN and the screened hybrid HSE06 each relaxed all the atoms, at a fixed lattice. Each cell is a periodic stack of 200 to 350 atoms or so, and a charge's images are corrected for in a model of layered dielectrics. Each charge has the lowest form that a search found near that site with the charge kept at the defect. Where a level lies outside the stack's gap, one of its charges is only metastable, and may lie several eV over a form that gives its carrier to the bands. A layer's band edges are calculated apart, in the same functional on a k-mesh, and lined up by the potential at its inner atoms. They are the bulk material's, and lack a thin layer's confinement, though a monolayer's are those of the lone sheet. A crystal's have r²SCAN's shift from spin–orbit coupling, which nothing else has, and a glass's lie in the tails of its bands. Against 10 measured levels of dangling bonds at Si and SiC under SiO₂, HSE06 was 0.58 eV off on average (28% of the gap). That failed our check, as it did no better between like cases than predicting no change. On Si its +1/0 levels were on average 0.31 eV too low (28%), and its 0/−1 levels 0.13 eV too high (12%). On SiC those of a C adatom over a second-layer C, which may not be the measured centre, were 2.01 eV too high (62%). Against 46 measured levels of main-group defects in bulk crystals, placed in the middle of such stacks' channels, HSE06 gave a value for 43, and was 0.13 eV off on average (7% of the gap). That missed our marks, but beat predicting no change between like cases. Against 24 measured levels of transition metals placed likewise, HSE06 was 0.18 eV off on average (13% of the gap). That passed our check. Against 9 measured levels in insulators, which are less surely assigned, HSE06 gave a value for 7, and was 0.54 eV off on average (8% of the insulator's calculated gap), mostly too low. That missed our marks, but beat predicting no change between like cases. Against 36 measured valence offsets at insulators, HSE06 was 0.73 eV off on average (36% of their size), mostly too low. That missed our marks, but beat predicting no change between like cases. HSE06's isotropic hyperfine couplings were a median of 22% from 9 measured ones. That missed our marks, but beat predicting no change between like cases."], "members": [{"member": "0%: interstitial O, in charge +2, 3.1 Å into the amorphous SiO₂ from interface 1, monoclinic HfO₂(001) under amorphous SiO₂; in charge 0, 2.1 Å into the monoclinic HfO₂ from interface 1, monoclinic HfO₂(001) under amorphous SiO₂ (started beside O227), from the valence edge of monoclinic HfO₂", "note": "In HSE06 these atoms have left their sites in the clean stack, by up to 2.3 Å: in charge +2, O266; in charge 0, O138 and O227; in charge −2, O227. The energies and levels of such a charge include that rearrangement. In charge +2 the atoms ended in different forms in HSE06 and r²SCAN, so part of their difference is one of structure. In HSE06's charge −2 the stack has rebonded well beyond the defect, and an atom over 5 Å away has moved by over 1 Å. Its energy and levels include that rearrangement. In HSE06's charge 0 and −2 the added atom has displaced one of the stack's own, which leaves O227 as the interstitial. In HSE06's charge +2 the added atom has pushed one of the stack's own over 2 Å away. The place given is the added atom's, and the trap may lie several Å from it. A cell of twice the area moves HSE06's energy of charge 0 by +0.20 eV and −2 by +0.25 eV, so the values aren't converged to better than that.", "HSE06": 1.85, "HISS": 2.33, "TASK": 1.7, "r²SCAN": 0.92}, {"member": "100%: interstitial O, in charge +2, 3.1 Å into the amorphous SiO₂ from interface 1, monoclinic ZrO₂(001) under amorphous SiO₂; in charge 0, 2.4 Å into the monoclinic ZrO₂ from interface 1, monoclinic ZrO₂(001) under amorphous SiO₂ (started beside O227), from the valence edge of monoclinic ZrO₂", "note": "In HSE06 these atoms have left their sites in the clean stack, by up to 2.3 Å: in charge +2, O249. The energies and levels of such a charge include that rearrangement. In HSE06's charge +1, 0, −1 and −2 the added atom has displaced one of the stack's own, which leaves O227 as the interstitial. In HSE06's charge +2 the added atom has pushed one of the stack's own over 2 Å away. The place given is the added atom's, and the trap may lie several Å from it. A cell of twice the area moves HSE06's energy of charge +2 by +0.19 eV, so the values aren't converged to better than that.", "HSE06": 2.21, "HISS": 2.71, "TASK": 2.29, "r²SCAN": 1.38}], "agreement": {"margin": 0.05, "HISS against HSE06": {"on_each_member's_sign": {"agree": 2, "disagree": 0}, "on_each_pair's_order": {"agree": 1, "disagree": 0}, "mean_difference": 0.49, "mean_absolute_difference_as_percent_of_the_mean_size": 24.1, "mean_absolute_difference_in_changes_between_members_as_percent_of_their_mean_size": 5.6}, "TASK against HSE06": {"on_each_member's_sign": {"agree": 2, "disagree": 0}, "on_each_pair's_order": {"agree": 1, "disagree": 0}, "mean_difference": -0.035, "mean_absolute_difference_as_percent_of_the_mean_size": 5.7, "mean_absolute_difference_in_changes_between_members_as_percent_of_their_mean_size": 63.9}, "r²SCAN against HSE06": {"on_each_member's_sign": {"agree": 2, "disagree": 0}, "on_each_pair's_order": {"agree": 1, "disagree": 0}, "mean_difference": -0.88, "mean_absolute_difference_as_percent_of_the_mean_size": 43.3, "mean_absolute_difference_in_changes_between_members_as_percent_of_their_mean_size": 27.8}}}, {"quantity": "the level 0/−1, in eV over the valence edge that each member names", "methods_and_checks": ["Plane-wave PAW DFT, with waves that fade out about a cutoff of 510 eV and end at 561, the one k-point (¼, ¼, ¼) and 0.01 eV of Gaussian smearing. The meta-GGA r²SCAN and the screened hybrid HSE06 each relaxed all the atoms, at a fixed lattice. Each cell is a periodic stack of 200 to 350 atoms or so, and a charge's images are corrected for in a model of layered dielectrics. Each charge has the lowest form that a search found near that site with the charge kept at the defect. Where a level lies outside the stack's gap, one of its charges is only metastable, and may lie several eV over a form that gives its carrier to the bands. A layer's band edges are calculated apart, in the same functional on a k-mesh, and lined up by the potential at its inner atoms. They are the bulk material's, and lack a thin layer's confinement, though a monolayer's are those of the lone sheet. A crystal's have r²SCAN's shift from spin–orbit coupling, which nothing else has, and a glass's lie in the tails of its bands. Against 10 measured levels of dangling bonds at Si and SiC under SiO₂, HSE06 was 0.58 eV off on average (28% of the gap). That failed our check, as it did no better between like cases than predicting no change. On Si its +1/0 levels were on average 0.31 eV too low (28%), and its 0/−1 levels 0.13 eV too high (12%). On SiC those of a C adatom over a second-layer C, which may not be the measured centre, were 2.01 eV too high (62%). Against 46 measured levels of main-group defects in bulk crystals, placed in the middle of such stacks' channels, HSE06 gave a value for 43, and was 0.13 eV off on average (7% of the gap). That missed our marks, but beat predicting no change between like cases. Against 24 measured levels of transition metals placed likewise, HSE06 was 0.18 eV off on average (13% of the gap). That passed our check. Against 9 measured levels in insulators, which are less surely assigned, HSE06 gave a value for 7, and was 0.54 eV off on average (8% of the insulator's calculated gap), mostly too low. That missed our marks, but beat predicting no change between like cases. Against 36 measured valence offsets at insulators, HSE06 was 0.73 eV off on average (36% of their size), mostly too low. That missed our marks, but beat predicting no change between like cases. HSE06's isotropic hyperfine couplings were a median of 22% from 9 measured ones. That missed our marks, but beat predicting no change between like cases."], "members": [{"member": "0%: interstitial O, in charge 0, 2.1 Å into the monoclinic HfO₂ from interface 1, monoclinic HfO₂(001) under amorphous SiO₂; in charge −1, 2.2 Å into the monoclinic HfO₂ from interface 1, monoclinic HfO₂(001) under amorphous SiO₂ (started beside O227), from the valence edge of monoclinic HfO₂", "note": "In HSE06 these two charges are never the lowest together. In HSE06 these atoms have left their sites in the clean stack, by up to 2.3 Å: in charge +2, O266; in charge 0, O138 and O227; in charge −2, O227. The energies and levels of such a charge include that rearrangement. In charge +2 the atoms ended in different forms in HSE06 and r²SCAN, so part of their difference is one of structure. In HSE06's charge −2 the stack has rebonded well beyond the defect, and an atom over 5 Å away has moved by over 1 Å. Its energy and levels include that rearrangement. In HSE06's charge 0 and −2 the added atom has displaced one of the stack's own, which leaves O227 as the interstitial. In HSE06's charge +2 the added atom has pushed one of the stack's own over 2 Å away. The place given is the added atom's, and the trap may lie several Å from it. A cell of twice the area moves HSE06's energy of charge 0 by +0.20 eV and −2 by +0.25 eV, so the values aren't converged to better than that.", "HSE06": 2.74, "HISS": 3.25, "TASK": 2.64, "r²SCAN": 1.73}, {"member": "100%: interstitial O, in charge 0, 2.4 Å into the monoclinic ZrO₂ from interface 1, monoclinic ZrO₂(001) under amorphous SiO₂; in charge −1, 2.2 Å into the monoclinic ZrO₂ from interface 1, monoclinic ZrO₂(001) under amorphous SiO₂ (started beside O227), from the valence edge of monoclinic ZrO₂", "note": "In HSE06 these two charges are never the lowest together. In HSE06 these atoms have left their sites in the clean stack, by up to 2.3 Å: in charge +2, O249. The energies and levels of such a charge include that rearrangement. In HSE06's charge +1, 0, −1 and −2 the added atom has displaced one of the stack's own, which leaves O227 as the interstitial. In HSE06's charge +2 the added atom has pushed one of the stack's own over 2 Å away. The place given is the added atom's, and the trap may lie several Å from it. A cell of twice the area moves HSE06's energy of charge +2 by +0.19 eV, so the values aren't converged to better than that.", "HSE06": 2.49, "HISS": 3.05, "TASK": 2.02, "r²SCAN": 1.59}], "agreement": {"margin": 0.05, "HISS against HSE06": {"on_each_member's_sign": {"agree": 2, "disagree": 0}, "on_each_pair's_order": {"agree": 1, "disagree": 0}, "mean_difference": 0.535, "mean_absolute_difference_as_percent_of_the_mean_size": 20.5, "mean_absolute_difference_in_changes_between_members_as_percent_of_their_mean_size": 20.0}, "TASK against HSE06": {"on_each_member's_sign": {"agree": 2, "disagree": 0}, "on_each_pair's_order": {"agree": 1, "disagree": 0}, "mean_difference": -0.285, "mean_absolute_difference_as_percent_of_the_mean_size": 10.9, "mean_absolute_difference_in_changes_between_members_as_percent_of_their_mean_size": 148.0}, "r²SCAN against HSE06": {"on_each_member's_sign": {"agree": 2, "disagree": 0}, "on_each_pair's_order": {"agree": 1, "disagree": 0}, "mean_difference": -0.955, "mean_absolute_difference_as_percent_of_the_mean_size": 36.5, "mean_absolute_difference_in_changes_between_members_as_percent_of_their_mean_size": 44.0}}}, {"quantity": "the level 0/−2, in eV over the valence edge that each member names", "methods_and_checks": ["Plane-wave PAW DFT, with waves that fade out about a cutoff of 510 eV and end at 561, the one k-point (¼, ¼, ¼) and 0.01 eV of Gaussian smearing. The meta-GGA r²SCAN and the screened hybrid HSE06 each relaxed all the atoms, at a fixed lattice. Each cell is a periodic stack of 200 to 350 atoms or so, and a charge's images are corrected for in a model of layered dielectrics. Each charge has the lowest form that a search found near that site with the charge kept at the defect. Where a level lies outside the stack's gap, one of its charges is only metastable, and may lie several eV over a form that gives its carrier to the bands. A layer's band edges are calculated apart, in the same functional on a k-mesh, and lined up by the potential at its inner atoms. They are the bulk material's, and lack a thin layer's confinement, though a monolayer's are those of the lone sheet. A crystal's have r²SCAN's shift from spin–orbit coupling, which nothing else has, and a glass's lie in the tails of its bands. Against 10 measured levels of dangling bonds at Si and SiC under SiO₂, HSE06 was 0.58 eV off on average (28% of the gap). That failed our check, as it did no better between like cases than predicting no change. On Si its +1/0 levels were on average 0.31 eV too low (28%), and its 0/−1 levels 0.13 eV too high (12%). On SiC those of a C adatom over a second-layer C, which may not be the measured centre, were 2.01 eV too high (62%). Against 46 measured levels of main-group defects in bulk crystals, placed in the middle of such stacks' channels, HSE06 gave a value for 43, and was 0.13 eV off on average (7% of the gap). That missed our marks, but beat predicting no change between like cases. Against 24 measured levels of transition metals placed likewise, HSE06 was 0.18 eV off on average (13% of the gap). That passed our check. Against 9 measured levels in insulators, which are less surely assigned, HSE06 gave a value for 7, and was 0.54 eV off on average (8% of the insulator's calculated gap), mostly too low. That missed our marks, but beat predicting no change between like cases. Against 36 measured valence offsets at insulators, HSE06 was 0.73 eV off on average (36% of their size), mostly too low. That missed our marks, but beat predicting no change between like cases. HSE06's isotropic hyperfine couplings were a median of 22% from 9 measured ones. That missed our marks, but beat predicting no change between like cases."], "members": [{"member": "0%: interstitial O, in charge 0, 2.1 Å into the monoclinic HfO₂ from interface 1, monoclinic HfO₂(001) under amorphous SiO₂; in charge −2, 2.0 Å into the monoclinic HfO₂ from interface 1, monoclinic HfO₂(001) under amorphous SiO₂ (started beside O227), from the valence edge of monoclinic HfO₂", "note": "In HSE06 these atoms have left their sites in the clean stack, by up to 2.3 Å: in charge +2, O266; in charge 0, O138 and O227; in charge −2, O227. The energies and levels of such a charge include that rearrangement. In charge +2 the atoms ended in different forms in HSE06 and r²SCAN, so part of their difference is one of structure. In HSE06's charge −2 the stack has rebonded well beyond the defect, and an atom over 5 Å away has moved by over 1 Å. Its energy and levels include that rearrangement. In HSE06's charge 0 and −2 the added atom has displaced one of the stack's own, which leaves O227 as the interstitial. In HSE06's charge +2 the added atom has pushed one of the stack's own over 2 Å away. The place given is the added atom's, and the trap may lie several Å from it. A cell of twice the area moves HSE06's energy of charge 0 by +0.20 eV and −2 by +0.25 eV, so the values aren't converged to better than that.", "HSE06": 2.35, "HISS": 2.85, "TASK": 2.02, "r²SCAN": 1.51}, {"member": "100%: interstitial O, in charge 0, 2.4 Å into the monoclinic ZrO₂ from interface 1, monoclinic ZrO₂(001) under amorphous SiO₂; in charge −2, 2.1 Å into the monoclinic ZrO₂ from interface 1, monoclinic ZrO₂(001) under amorphous SiO₂ (started beside O227), from the valence edge of monoclinic ZrO₂", "note": "In HSE06 these atoms have left their sites in the clean stack, by up to 2.3 Å: in charge +2, O249. The energies and levels of such a charge include that rearrangement. In HSE06's charge +1, 0, −1 and −2 the added atom has displaced one of the stack's own, which leaves O227 as the interstitial. In HSE06's charge +2 the added atom has pushed one of the stack's own over 2 Å away. The place given is the added atom's, and the trap may lie several Å from it. A cell of twice the area moves HSE06's energy of charge +2 by +0.19 eV, so the values aren't converged to better than that.", "HSE06": 2.25, "HISS": 2.77, "TASK": 1.69, "r²SCAN": 1.47}], "agreement": {"margin": 0.05, "HISS against HSE06": {"on_each_member's_sign": {"agree": 2, "disagree": 0}, "on_each_pair's_order": {"agree": 1, "disagree": 0}, "mean_difference": 0.51, "mean_absolute_difference_as_percent_of_the_mean_size": 22.2, "mean_absolute_difference_in_changes_between_members_as_percent_of_their_mean_size": 20.0}, "TASK against HSE06": {"on_each_member's_sign": {"agree": 2, "disagree": 0}, "on_each_pair's_order": {"agree": 1, "disagree": 0}, "mean_difference": -0.445, "mean_absolute_difference_as_percent_of_the_mean_size": 19.3, "mean_absolute_difference_in_changes_between_members_as_percent_of_their_mean_size": 230.0}, "r²SCAN against HSE06": {"on_each_member's_sign": {"agree": 2, "disagree": 0}, "on_each_pair's_order": {"agree": 0, "disagree": 0, "too_close_to_tell": 1}, "mean_difference": -0.81, "mean_absolute_difference_as_percent_of_the_mean_size": 35.2, "mean_absolute_difference_in_changes_between_members_as_percent_of_their_mean_size": 60.0}}}, {"quantity": "the level −1/−2, in eV over the valence edge that each member names", "methods_and_checks": ["Plane-wave PAW DFT, with waves that fade out about a cutoff of 510 eV and end at 561, the one k-point (¼, ¼, ¼) and 0.01 eV of Gaussian smearing. The meta-GGA r²SCAN and the screened hybrid HSE06 each relaxed all the atoms, at a fixed lattice. Each cell is a periodic stack of 200 to 350 atoms or so, and a charge's images are corrected for in a model of layered dielectrics. Each charge has the lowest form that a search found near that site with the charge kept at the defect. Where a level lies outside the stack's gap, one of its charges is only metastable, and may lie several eV over a form that gives its carrier to the bands. A layer's band edges are calculated apart, in the same functional on a k-mesh, and lined up by the potential at its inner atoms. They are the bulk material's, and lack a thin layer's confinement, though a monolayer's are those of the lone sheet. A crystal's have r²SCAN's shift from spin–orbit coupling, which nothing else has, and a glass's lie in the tails of its bands. Against 10 measured levels of dangling bonds at Si and SiC under SiO₂, HSE06 was 0.58 eV off on average (28% of the gap). That failed our check, as it did no better between like cases than predicting no change. On Si its +1/0 levels were on average 0.31 eV too low (28%), and its 0/−1 levels 0.13 eV too high (12%). On SiC those of a C adatom over a second-layer C, which may not be the measured centre, were 2.01 eV too high (62%). Against 46 measured levels of main-group defects in bulk crystals, placed in the middle of such stacks' channels, HSE06 gave a value for 43, and was 0.13 eV off on average (7% of the gap). That missed our marks, but beat predicting no change between like cases. Against 24 measured levels of transition metals placed likewise, HSE06 was 0.18 eV off on average (13% of the gap). That passed our check. Against 9 measured levels in insulators, which are less surely assigned, HSE06 gave a value for 7, and was 0.54 eV off on average (8% of the insulator's calculated gap), mostly too low. That missed our marks, but beat predicting no change between like cases. Against 36 measured valence offsets at insulators, HSE06 was 0.73 eV off on average (36% of their size), mostly too low. That missed our marks, but beat predicting no change between like cases. HSE06's isotropic hyperfine couplings were a median of 22% from 9 measured ones. That missed our marks, but beat predicting no change between like cases."], "members": [{"member": "0%: interstitial O, in charge −1, 2.2 Å into the monoclinic HfO₂ from interface 1, monoclinic HfO₂(001) under amorphous SiO₂; in charge −2, 2.0 Å into the monoclinic HfO₂ from interface 1, monoclinic HfO₂(001) under amorphous SiO₂ (started beside O227), from the valence edge of monoclinic HfO₂", "note": "In HSE06 these two charges are never the lowest together. In HSE06 these atoms have left their sites in the clean stack, by up to 2.3 Å: in charge +2, O266; in charge 0, O138 and O227; in charge −2, O227. The energies and levels of such a charge include that rearrangement. In charge +2 the atoms ended in different forms in HSE06 and r²SCAN, so part of their difference is one of structure. In HSE06's charge −2 the stack has rebonded well beyond the defect, and an atom over 5 Å away has moved by over 1 Å. Its energy and levels include that rearrangement. In HSE06's charge 0 and −2 the added atom has displaced one of the stack's own, which leaves O227 as the interstitial. In HSE06's charge +2 the added atom has pushed one of the stack's own over 2 Å away. The place given is the added atom's, and the trap may lie several Å from it. A cell of twice the area moves HSE06's energy of charge 0 by +0.20 eV and −2 by +0.25 eV, so the values aren't converged to better than that.", "HSE06": 1.96, "HISS": 2.46, "r²SCAN": 1.28}, {"member": "100%: interstitial O, in charge −1, 2.2 Å into the monoclinic ZrO₂ from interface 1, monoclinic ZrO₂(001) under amorphous SiO₂; in charge −2, 2.1 Å into the monoclinic ZrO₂ from interface 1, monoclinic ZrO₂(001) under amorphous SiO₂ (started beside O227), from the valence edge of monoclinic ZrO₂", "note": "In HSE06 these two charges are never the lowest together. In HSE06 these atoms have left their sites in the clean stack, by up to 2.3 Å: in charge +2, O249. The energies and levels of such a charge include that rearrangement. In HSE06's charge +1, 0, −1 and −2 the added atom has displaced one of the stack's own, which leaves O227 as the interstitial. In HSE06's charge +2 the added atom has pushed one of the stack's own over 2 Å away. The place given is the added atom's, and the trap may lie several Å from it. A cell of twice the area moves HSE06's energy of charge +2 by +0.19 eV, so the values aren't converged to better than that.", "HSE06": 2.0, "HISS": 2.49, "TASK": 1.35, "r²SCAN": 1.34}]}]}